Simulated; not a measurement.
{"formula": "BiZrO4", "space_group": "P-1", "property": "lattice thermal conductivity", "of": {"temperature_K": 300}, "method": {"name": "the phonons' Boltzmann equation with three-phonon, four-phonon and isotope scattering, and wave-like tunnelling between branches, on forces from r²SCAN", "program": "The DFT code, phono3py 4.13 and FourPhonon 1.3, with our own scripts for the force constants", "known_error": "In our test of r²SCAN near 300 K on 44 crystals that are bonded in three dimensions, it lay typically 13% above single crystals' measured values and 50% above polycrystals', and one in ten was off by a factor of 2."}, "notes": ["The crystal is taken as perfectly ordered, and any mixing of its elements on one kind of site, as in a solid solution, would usually lower the conductivity, and greatly if their masses differ widely.", "The conductivity is a mean over directions, for the perfect lattice as it is at 0 K, whether or not that survives to this temperature.", "The force constants were fitted to the forces in 142 randomly displaced supercells, with Born charges found by perturbation theory with r²SCAN.", "The strongest bonds set the cubic forces' share, which says little of a loosely held atom.", "The carriers' medians are weighted by the heat that each mode carries, and that of the free path needn't be the product of the other two. These medians follow whichever modes still carry the heat, so more scattering can raise them.", "Branches are counted from the lowest at each wavevector.", "The phonons' mesh has 225 wavevectors, and a listed mode's share of the heat is that of all its equivalent wavevectors together. The modes nearest Γ also stand for the longer waves that the mesh misses, so their shares, and those of the lowest frequencies, depend on the mesh.", "Tunnelling between branches is in the conductivity, and is left out of the shares of the heat and of the medians.", "An element's sites are numbered in the order in which the structure lists them.", "Wavevectors q are in the reciprocal axes of the conventional cell.", "The vibrations are calculated without spin–orbit coupling, which can shift them with such heavy atoms.", "The remaining notes are on the crystal's structure and ground state.", "The gap in r²SCAN is typically 20 to 30% too narrow, by our tests."], "caution": "The crystal's structure or ground state is in some doubt; see the notes after the results.", "values": {"conductivity_W_per_m_K": 2.3, "conductivity_by_axis_W_per_m_K": {"a": 2.5, "b": 2.3, "c": 2.2}, "principal_conductivities_W_per_m_K": [2.1, 2.4, 2.5], "isotopically_pure_conductivity_W_per_m_K": 2.3, "conductivity_in_100_nm_grains_W_per_m_K": 1.9, "conductivity_by_axis_within_one_100_nm_grain_W_per_m_K": {"a": 2.0, "b": 1.9, "c": 1.8}, "frequency_below_which_heat_is_carried_in_100_nm_grains_cm-1": {"50%": 55, "90%": 279}, "percent_of_heat_by_the_lowest_three_branches_in_100_nm_grains": 57, "lattice_thermal_diffusivity_mm2_per_s": 0.94, "isochoric_heat_capacity_MJ_per_m3_K": 2.5, "heat_carriers": {"median_free_path_nm": 20, "median_speed_km_per_s": 2.4, "median_lifetime_ps": 8.0, "percent_of_heat_capacity_that_carries_half_the_heat": 0.59}, "frequency_below_which_heat_is_carried_cm-1": {"50%": 46, "90%": 230}, "percent_of_heat_by_frequency_cm-1": {"0 to 50": 54, "50 to 100": 21, "100 to 150": 8, "150 to 200": 4, "200 to 250": 4, "250 to 300": 2, "300 to 350": 2, "350 to 400": 2, "over 400": 4}, "percent_of_heat_by_branch": {"1": 20, "2": 32, "3": 14, "4": 3, "5": 1, "6": 1, "7 to 72": 28}, "modes_that_carry_the_most_heat": [{"branch": 2, "at": "q = (0, 1/5, 0)", "equivalent_wavevectors": 2, "frequency_cm-1": 27, "speed_km_per_s": 3.2, "lifetime_ps": 42, "percent_of_heat": 5.5}, {"branch": 3, "at": "q = (0, 0, 1/5)", "equivalent_wavevectors": 2, "frequency_cm-1": 46, "speed_km_per_s": 4.4, "lifetime_ps": 14, "percent_of_heat": 3.6}, {"branch": 2, "at": "q = (1/9, 0, 0)", "equivalent_wavevectors": 2, "frequency_cm-1": 22, "speed_km_per_s": 3.1, "lifetime_ps": 34, "percent_of_heat": 3.1}, {"branch": 3, "at": "q = (0, 1/5, 0)", "equivalent_wavevectors": 2, "frequency_cm-1": 46, "speed_km_per_s": 4.7, "lifetime_ps": 8.9, "percent_of_heat": 2.5}, {"branch": 1, "at": "q = (1/9, 0, 1/5)", "equivalent_wavevectors": 2, "frequency_cm-1": 28, "speed_km_per_s": 2.7, "lifetime_ps": 33, "percent_of_heat": 2.5}, {"branch": 3, "at": "q = (1/9, 0, 0)", "equivalent_wavevectors": 2, "frequency_cm-1": 37, "speed_km_per_s": 4.8, "lifetime_ps": 10, "percent_of_heat": 2.1}, {"branch": 1, "at": "q = (1/9, −1/5, 0)", "equivalent_wavevectors": 2, "frequency_cm-1": 27, "speed_km_per_s": 2.4, "lifetime_ps": 32, "percent_of_heat": 2.0}, {"branch": 2, "at": "q = (0, 0, 1/5)", "equivalent_wavevectors": 2, "frequency_cm-1": 24, "speed_km_per_s": 2.8, "lifetime_ps": 20, "percent_of_heat": 2.0}], "heat_capacity_weighted_anharmonic_linewidth_percent_of_frequency": 3.2, "cubic_forces_at_classical_thermal_displacements_percent_of_harmonic": 14, "four_phonon_percent_of_heat_carrying_phonons_scattering": 8, "tunnelling_percent_of_conductivity": 23}, "structure": {"cell": {"a": 5.372, "b": 7.734, "c": 7.728, "alpha": 95.27, "beta": 88.66, "gamma": 94.99}, "sites": [["Bi", "2i", 0.2242, 0.3334, 0.1807], ["Bi", "2i", 0.2492, 0.8669, 0.1423], ["Zr", "2i", 0.2647, 0.3551, 0.6748], ["Zr", "2i", 0.3023, 0.8412, 0.6083], ["O", "2i", -0.0032, 0.0981, 0.2158], ["O", "2i", 0.0595, 0.7931, 0.4032], ["O", "2i", 0.1145, 0.3084, 0.9236], ["O", "2i", 0.1038, 0.5868, 0.6895], ["O", "2i", 0.4447, 0.1005, 0.6409], ["O", "2i", 0.4191, 0.3391, 0.426], ["O", "2i", 0.4048, 0.5802, 0.1799], ["O", "2i", 0.4972, 0.8377, 0.8648]], "relaxed_in": "r²SCAN", "starting_structure": "a calculated one from the Materials Project"}, "ground_state": {"method": "r²SCAN", "program": "dft", "energy_above_hull_meV_per_atom": 44, "magnetic_order": "none"}, "notes_on_the_results": {"notes": ["The direction of the lowest principal value lies 26° from c.", "The conductivity would be 7% higher without four-phonon scattering, and unchanged in the relaxation-time approximation.", "Our own correction for the longest sound waves, which phono3py's mesh samples poorly, gives 14% of the conductivity.", "The grains' walls are taken to scatter every phonon. The conductivity in grains includes 0.55 W/(m K) of tunnelling, which was calculated again with the walls' scattering added to the modes' widths. The values by axis within one grain include tunnelling.", "Tunnelling isn't calculated again for the mean values without four-phonon scattering and with one isotope of each element, but is held at 0.55 W/(m K).", "By the fitted force constants, the lowest optical mode at Γ is 55 cm⁻¹, with 65% of its kinetic energy on Bi (40% on Bi2 and 26% on Bi1), 23% on Zr (20% on Zr1) and 11% on O; and the lowest mode of the waves that double the cell, at q = (0, 1/2, 0), is 32 cm⁻¹, with 59% of its kinetic energy on Bi (34% on Bi2 and 25% on Bi1), 26% on Zr (17% on Zr1) and 15% on O. Under 40 cm⁻¹ the fit can be off by tens of cm⁻¹, and can hide a weak instability. A mode can be low because its atoms are heavy, so these shares needn't show which atom is held most loosely.", "A separate calculation of its harmonic spectrum, by frozen waves, found no imaginary mode at its own wavevectors.", "The remaining notes are on the crystal's structure and ground state.", "The crystal's relaxation moved far from the starting structure.", "Learned potentials relaxed some other structures of this formula and put them higher, and DFT didn't calculate them, so one may still be lower."]}, "run_times": {"this_property": ["Drawing of randomly displaced supercells: 7 s on 4 vCPUs (AMD EPYC).", "r²SCAN single point, 118 runs: from 19 s (72 atoms, 6 k-points) to 5.4 min (120 atoms, 6 k-points) on 4 vCPUs, summing to 2.7 h.", "r²SCAN single point, 21 runs: from 9 s (72 atoms, 2×2×2 k-mesh) to 46 s (120 atoms, 2×2×2 k-mesh) on 16 vCPUs, summing to 8.7 min.", "r²SCAN single point, 7 runs: from 3 s (96 atoms, 2×2×2 k-mesh) to 4 s (120 atoms, 6 k-points) on one H100 GPU, summing to 26 s.", "r²SCAN DFPT permittivity and Born charges with their ground state (24 atoms, 72 k-points, further k-points of its own for the field's response): 38 s on 16 vCPUs (AMD EPYC).", "phono3py and FourPhonon, phonon Boltzmann transport with three-phonon scattering and randomly sampled four-phonon processes, after a fit of force constants to given forces (24 atoms, 225 three-phonon q-points): 42 min on 16 vCPUs (AMD EPYC).", "Together these used 24 vCPU-hours and 26 s of an H100."]}}